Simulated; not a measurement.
{"material": "La on CdS(000-1)", "family": "semiconductors under one contact", "design": {"semiconductor": "CdS", "face": "(000-1)", "contact": "La"}, "name": "La on CdS(000-1)", "semiconductor": "CdS", "semiconductor_face": "(000-1)", "contact": "La", "contact_structure": "fcc", "contact_space_group": "Fm-3m", "spin": "none, so any magnetic order is left out", "terminating_element": null, "segregated_element": null, "method": "Periodic cells of alternating semiconductor and contact, each with two interfaces and its own orientation of the contact, which takes the strain. The learned potential PET-MAD chose each cell's endings and arrangement. Our DFT code then relaxed all but the semiconductor's middle in r²SCAN (PAW, 480 eV). A barrier joins r²SCAN's Fermi level to the bulk's HSE06 band edges through the electrostatic potential in that middle, with spin–orbit coupling in the valence edge. It is the named face's, and the interface energy is the mean of that face's and the opposite one's. The interface energy is against the bulk semiconductor and the strained contact, whose strain energy is the learned potential's, at the chemical potentials given, which are in the middle of any range that is left free, and against the pure element for any added atoms. That with no reservoir has each cell at the potentials that favour it least, of those that the two crystals allow. A relaxation has settled once its forces are under 0.12 eV/Å and the next step promises under 0.03 eV, or once they are under 0.35 eV/Å and two steps have gained under 0.03 eV.", "check_against_measurements": {"summary": "The calculated electron barriers were compared with 84 published values, for cleanly laid metals and a few silicides on 16 semiconductors, and their difference between two semiconductors under one contact was 0.42 eV off (root mean square), or 0.38 eV without two partly finished cases. Diamond, SiC, GaN and ZnO were then set aside, as their barriers had been 0.6 to 1.2 eV off in separate checks of changing the contact, and on the other eleven it was 0.30 eV off, against 0.58 eV for predicting none, with barriers that were 0.16 eV too low on average, and nearly 0.4 eV on ZnS, ZnTe and CdTe. The difference between two contacts on one III–V crystal was worse than predicting none, and so was that between two nitrides or other such compounds on Si or Ge. On Ge, counting a later comparison, six of the seven contacts that were calculated under 0.35 eV measure 0.49 to 0.60. The ordered alloys, InAs, GaSb, AlSb, AlP, BP, BAs, BeTe, CdSe, the polar faces of CdS, compound contacts on any of these but Si and Ge, hole barriers, interface energies and the effect of changing the face are unchecked.", "properties": {"electron barrier": {"bar": "missed, with an error in a change of 0.42 eV, against a bar of 0.40 and 1.50 for predicting no change, once two partly finished cases are counted", "least_change_taken_as_resolved": "0.45 eV"}}, "failed": {"a barrier's change between two contacts on one III–V crystal": "an error in a change of 0.22 eV, against a bar of 0.40 and 0.17 for predicting no change", "a barrier's change between two nitrides or other such compounds on Si or Ge": "an error in a change of 0.36 eV, against a bar of 0.40 and 0.26 for predicting no change"}}, "notes": ["on this polar face the barrier is rough, as the potential's slope in the semiconductor's middle is followed in a straight line to the face", "every interface is clean and at 0 K; the search lets the outer 3 to 4 Å of each crystal mix, which for a reactive metal can take up most or all of the contact, as that may be only 11 Å thick", "the search is short and can miss the lowest arrangement, and the barriers have no image lowering or band bending", "the k-mesh is shifted to leave out the zone's centre, so states at a band's very edge aren't sampled; a negative barrier means that the Fermi level lies in the band, and its size is rough", "VASP supplied the band edges' small steps from the k-mesh to the true extrema, and the spin–orbit shift", "the search could add or remove outer atoms, so the element that meets the contact needn't be the one that usually ends this face"], "caution": "Some of these results are doubtful; see the notes after them.", "electron_barrier_eV": -0.42, "hole_barrier_eV": 2.58, "hse06_band_gap_eV": 2.16, "interface_energy_J_per_m2": -4.25, "interface_energy_with_no_reservoir_J_per_m2": -3.48, "values_are": "means over the cells", "cells_without_a_result": 0, "barrier_standard_error_eV": 0.14, "barrier_standard_error_is": "from the 0.14 eV by which such a contact's cells usually scatter", "chemical_potentials_against_the_elements_eV": {"Cd": -0.81, "S": -0.81, "La": 0.0}, "cells": [{"contact_face": "(110)", "contact_strains_percent": [-1.4, -3.4], "area_angstrom2": 75.3, "formula": "Cd34La28S43", "electron_barrier_eV": -0.42, "hole_barrier_eV": 2.58, "interface_energy_J_per_m2": -4.25, "rough_electron_barrier_at_the_opposite_face_eV": -0.12, "depth_of_the_deepest_atom_whose_bonding_differs_from_the_bulks_angstrom": 4.4, "k_mesh": [4, 4, 1], "largest_force_eV_per_angstrom": 0.096, "relaxation_settled": true, "thickest_mixed_layer_angstrom": 6.4, "contact_atoms": 28, "contact_atoms_over_3.6_angstrom_from_the_semiconductors": 2, "structure_from_the_learned_potential": {"lattice_angstrom": [[6.256, 3.612, 0.0], [-8.341, 7.223, 0.0], [-6.055, -0.249, 38.118]], "species": ["La", "La", "S", "La", "S", "La", "S", "La", "S", "S", "La", "S", "S", "La", "La", "S", "Cd", "Cd", "S", "S", "S", "S", "Cd", "Cd", "Cd", "Cd", "Cd", "Cd", "Cd", "Cd", "S", "S", "S", "S", "S", "Cd", "Cd", "Cd", "Cd", "Cd", "S", "S", "S", "S", "S", "Cd", "Cd", "Cd", "Cd", "Cd", "S", "S", "S", "S", "S", "Cd", "Cd", "Cd", "Cd", "Cd", "S", "S", "S", "S", "S", "Cd", "Cd", "Cd", "Cd", "Cd", "S", "S", "S", "S", "S", "La", "La", "S", "Cd", "Cd", "La", "S", "S", "Cd", "La", "La", "S", "S", "La", "La", "S", "La", "Cd", "La", "La", "La", "La", "La", "La", "La", "La", "La", "La", "La", "La"], "cartesian_positions_angstrom": [[-1.476, 5.718, -15.894], [3.675, 3.377, -15.059], [-6.176, 6.038, -14.05], [-4.498, 3.477, -14.345], [0.867, 4.258, -14.696], [0.988, 1.392, -13.336], [-1.915, 2.085, -13.431], [-1.927, 8.268, -12.782], [-2.981, 5.73, -13.398], [3.704, 1.629, -12.599], [-0.734, 4.532, -12.201], [0.456, 7.032, -11.63], [0.468, -0.317, -11.028], [3.901, 4.151, -11.058], [-4.997, 6.091, -11.384], [1.279, 3.296, -10.839], [-2.636, 3.741, -9.663], [-2.078, 10.7, -8.427], [1.92, 1.409, -7.986], [-2.017, 8.171, -8.062], [-4.53, 4.882, -8.129], [4.005, 4.654, -8.166], [0.002, 6.498, -8.025], [1.302, 4.042, -8.29], [-4.321, 7.35, -7.854], [-6.256, 8.427, -5.5], [-4.17, 4.816, -5.5], [-2.085, 8.427, -5.5], [4.17, 4.816, -5.5], [0.0, 4.816, -5.5], [-4.17, 7.223, -4.666], [-2.085, 3.612, -4.666], [0.0, 7.223, -4.666], [0.0, 0.0, -4.666], [2.085, 3.612, -4.666], [-4.17, 7.223, -2.112], [-2.085, 3.612, -2.112], [0.0, 7.223, -2.112], [0.0, 0.0, -2.112], [2.085, 3.612, -2.112], [-6.256, 8.427, -1.277], [-4.17, 4.816, -1.277], [-2.085, 8.427, -1.277], [4.17, 4.816, -1.277], [0.0, 4.816, -1.277], [-6.256, 8.427, 1.277], [-4.17, 4.816, 1.277], [-2.085, 8.427, 1.277], [4.17, 4.816, 1.277], [0.0, 4.816, 1.277], [-4.17, 7.223, 2.112], [-2.085, 3.612, 2.112], [0.0, 7.223, 2.112], [0.0, 0.0, 2.112], [2.085, 3.612, 2.112], [-4.17, 7.223, 4.666], [-2.085, 3.612, 4.666], [0.0, 7.223, 4.666], [0.0, 0.0, 4.666], [2.085, 3.612, 4.666], [-6.256, 8.427, 5.5], [-4.17, 4.816, 5.5], [-2.085, 8.427, 5.5], [4.17, 4.816, 5.5], [0.0, 4.816, 5.5], [-0.16, 4.671, 7.931], [-4.333, 4.813, 7.98], [-6.164, 8.334, 8.022], [4.308, 4.62, 8.005], [-2.058, 8.541, 8.043], [2.007, 3.598, 8.718], [-0.11, 7.043, 9.02], [-2.24, 3.577, 9.022], [-4.021, 7.166, 8.987], [-8.193, 7.276, 9.101], [1.999, 5.737, 10.591], [-2.267, 5.674, 11.222], [3.92, 3.892, 11.536], [-4.073, 8.533, 11.485], [-1.282, 8.634, 12.204], [0.246, 1.09, 12.171], [0.166, 4.525, 12.507], [-3.116, 3.512, 12.903], [-5.269, 6.45, 12.964], [2.71, 4.47, 14.062], [0.521, 7.147, 14.23], [5.314, 4.044, 14.797], [1.895, 1.934, 14.633], [-3.517, 8.385, 14.77], [-0.96, 3.457, 15.086], [-1.829, 6.192, 15.497], [-6.884, 6.651, 15.923], [2.324, 5.894, 17.026], [4.977, 3.849, 17.794], [-4.158, 5.523, 17.044], [1.953, 2.496, 17.574], [-0.742, 6.782, 18.09], [-1.41, 3.107, 19.242], [-3.905, 7.992, 19.905], [1.985, 4.503, 20.055], [-6.697, 6.602, 19.646], [-0.863, 5.987, 21.786], [4.324, 3.479, 22.409], [-4.212, 4.486, 20.464], [0.917, 2.059, 21.611]]}, "structure_relaxed_in_r2scan": {"lattice_angstrom": [[6.256, 3.612, 0.0], [-8.341, 7.223, 0.0], [-6.093, -0.084, 38.38]], "species": ["La", "La", "S", "La", "S", "La", "S", "La", "S", "S", "La", "S", "S", "La", "La", "S", "Cd", "Cd", "S", "S", "S", "S", "Cd", "Cd", "Cd", "Cd", "Cd", "Cd", "Cd", "Cd", "S", "S", "S", "S", "S", "Cd", "Cd", "Cd", "Cd", "Cd", "S", "S", "S", "S", "S", "Cd", "Cd", "Cd", "Cd", "Cd", "S", "S", "S", "S", "S", "Cd", "Cd", "Cd", "Cd", "Cd", "S", "S", "S", "S", "S", "Cd", "Cd", "Cd", "Cd", "Cd", "S", "S", "S", "S", "S", "La", "La", "S", "Cd", "Cd", "La", "S", "S", "Cd", "La", "La", "S", "S", "La", "La", "S", "La", "Cd", "La", "La", "La", "La", "La", "La", "La", "La", "La", "La", "La", "La"], "cartesian_positions_angstrom": [[-1.405, 5.536, -15.911], [3.758, 3.318, -14.963], [-6.09, 5.975, -13.958], [-4.378, 3.392, -14.366], [0.926, 4.157, -14.562], [1.068, 1.343, -13.175], [-1.844, 1.983, -13.301], [-1.837, 8.159, -12.664], [-2.908, 5.66, -13.445], [3.8, 1.578, -12.535], [-0.751, 4.463, -12.063], [0.678, 6.929, -11.729], [0.56, -0.398, -10.958], [3.896, 4.059, -10.858], [-4.812, 5.942, -11.23], [1.265, 3.174, -10.745], [-2.666, 3.588, -9.472], [-1.887, 10.967, -8.426], [2.09, 1.647, -7.946], [-2.01, 8.465, -7.976], [-4.538, 4.994, -8.154], [4.158, 4.812, -8.109], [-1.55, 6.416, -9.569], [0.348, 4.173, -8.326], [-4.258, 7.44, -7.897], [-6.256, 8.427, -5.5], [-4.17, 4.816, -5.5], [-2.085, 8.427, -5.5], [4.17, 4.816, -5.5], [0.0, 4.816, -5.5], [-4.17, 7.223, -4.666], [-2.085, 3.612, -4.666], [0.0, 7.223, -4.666], [0.0, 0.0, -4.666], [2.085, 3.612, -4.666], [-4.17, 7.223, -2.112], [-2.085, 3.612, -2.112], [0.0, 7.223, -2.112], [0.0, 0.0, -2.112], [2.085, 3.612, -2.112], [-6.256, 8.427, -1.277], [-4.17, 4.816, -1.277], [-2.085, 8.427, -1.277], [4.17, 4.816, -1.277], [0.0, 4.816, -1.277], [-6.256, 8.427, 1.277], [-4.17, 4.816, 1.277], [-2.085, 8.427, 1.277], [4.17, 4.816, 1.277], [0.0, 4.816, 1.277], [-4.17, 7.223, 2.112], [-2.085, 3.612, 2.112], [0.0, 7.223, 2.112], [0.0, 0.0, 2.112], [2.085, 3.612, 2.112], [-4.17, 7.223, 4.666], [-2.085, 3.612, 4.666], [0.0, 7.223, 4.666], [0.0, 0.0, 4.666], [2.085, 3.612, 4.666], [-6.256, 8.427, 5.5], [-4.17, 4.816, 5.5], [-2.085, 8.427, 5.5], [4.17, 4.816, 5.5], [0.0, 4.816, 5.5], [-0.151, 4.713, 7.962], [-4.325, 4.828, 8.021], [-6.168, 8.38, 8.069], [4.296, 4.677, 8.068], [-2.031, 8.537, 8.079], [2.004, 3.648, 8.761], [-0.079, 7.056, 9.013], [-2.247, 3.607, 9.049], [-4.03, 7.204, 8.948], [-8.198, 7.284, 9.084], [1.984, 5.788, 10.71], [-2.251, 5.58, 11.378], [3.961, 3.911, 11.515], [-4.097, 8.535, 11.427], [-1.296, 8.531, 12.206], [0.316, 1.028, 12.258], [0.248, 4.492, 12.619], [-2.911, 3.365, 13.017], [-5.268, 6.297, 12.647], [2.817, 4.348, 14.095], [0.712, 7.168, 14.273], [5.39, 3.825, 14.835], [1.904, 1.827, 14.825], [-3.578, 8.143, 14.681], [-0.896, 3.415, 15.2], [-1.704, 6.223, 15.576], [-6.824, 6.386, 15.928], [2.433, 5.779, 17.062], [5.082, 3.822, 17.815], [-4.012, 5.466, 17.3], [2.073, 2.36, 17.724], [-0.581, 6.662, 18.236], [-1.319, 3.28, 19.298], [-3.815, 8.009, 20.034], [2.134, 4.578, 20.162], [-6.821, 6.581, 19.75], [-0.669, 5.973, 22.078], [4.282, 3.604, 22.744], [-4.029, 4.543, 20.92], [0.914, 2.09, 21.987]]}}], "notes_on_the_results": {"notes": ["in cell 1 the two interfaces together are rich in the semiconductor's anions, as the search could choose among a face's endings and add atoms; a real contact with fewer to draw on could have another barrier", "at electron barriers under 0.18 eV the Fermi level is inside r²SCAN's own conduction band, whose electrons may hold the barrier up", "in its cell the two crystals have mixed, so the interface isn't abrupt: the barrier there is that of the mixed layer found, and not of the contact's own crystal and face, and the interface energy includes the heat of that reaction, as far as this thin cell and short search let it go", "the search could add or remove atoms at the chemical potentials given, as if from a reservoir, and the interface energy includes what that gained; had the two crystals been their only source, with pure elements left over, the same cells would give −3.48 J/m², or less if those elements reacted in turn", "the calculated gap is 0.2 to 0.4 eV narrower than the measured one"]}, "run_times": ["structure search with the learned potential PET-MAD, 3 runs (67 to 148 atoms): 367 to 542 s each on 16 vCPUs (AMD EPYC, Intel Xeon).", "r²SCAN relaxation in our DFT code (105 atoms): 449 s on 16 vCPUs (Intel Xeon).", "r²SCAN single point in our DFT code (105 atoms): 1,069 s on 16 vCPUs (Intel Xeon)."]}